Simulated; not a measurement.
{"film": "amorphous InGaZnO₄ of low density (4.75 g/cm³)", "defect": "one H in an oxygen vacancy", "series": "Single H atoms in oxygen vacancies in amorphous InGaZnO₄ of low density (4.75 g/cm³), from site to site", "method": "Plane-wave PAW DFT in our DFT code, at the one k-point (¼, ¼, ¼) and at the film's own fixed lattice. r²SCAN found the structures, with the middle of a smooth cutoff at 330 eV in the searches and then at 540 eV. HSE06, DD-PBE0 and HISS are single points at those structures, at 510 eV. DD-PBE0 has 1/ε∞ = 0.337 of exact exchange, by the film's calculated ε∞, and HISS is a double range-separated hybrid. An even number of electrons was relaxed without spin, and then tested for a lower magnetic state in r²SCAN, but in the hybrids only at saddles with a narrow gap. \"HSE06, relaxed\" is no single point, but has each structure converged again in HSE06. At each charge DFT relaxed starting structures about the site, and for a full shell that stayed there a learned potential proposed more. The lowest form at the site was taken, which needn't be the lowest in the cell. Where hops were searched, it then settled, step by step, into any lower minimum that it reaches with its electrons kept, either over less than 0.2 eV or, if that minimum is no hop away, by a way no higher than its lowest hop. Values are for the settled form unless they say otherwise. Only forms with the H on metal were searched, and a hydroxyl beside trapped electrons may lie lower. Further electrons count as the defect's if a metal within 4.2 Å of the H has a good share of them, so their trap may be a new bond beside it. Some starts at −1 moved metals or an O by 1 to 3 Å to make room for one, and how fast such a form arises is unknown. The learned potential followed up only the first round of those starts, and only where that gave a new or lower form. A formation energy has the Fermi level at the conduction edge, counts O from ½O₂ and H from ½H₂ at rest, and has Kumagai and Oba's correction for a charge's images. A level (q/q′) is the Fermi level at which those charges tie. Levels are counted from the same method's conduction edge in the perfect cell, with its atoms at rest, so a negative one is in the gap and a positive one in the band. That edge is at Γ, from a 2×2×2 mesh. Electrons that spread over more than a quarter of the atoms are the band's, and give no value. Atoms' shares and charges, lengths and harmonic wavenumbers are r²SCAN's. A free energy adds the ideal gas and three modes for each atom that comes or goes, and no other change in the film's vibrations or edges. To see whether the glass itself had relaxed, each full shell's form was undone, with any missing O put back in the best of up to 25 holes. A form one hop away wasn't, and may include such a gain. It's the end of one of the lowest few hops, and others may end lower. In, Ga and Zn count as bonded to O within 2.65, 2.35 and 2.5 Å, and to H within 2.45, 2.2 and 2.25. A bond to O is broken or made if it passes that by 0.15 Å on both sides. Coordinates are in Å from the O, the vacant site, the H or the middle of two H.", "film's_making": "The film is modelled by 8 cubic, periodic and stoichiometric cells of 168 atoms, with no surface and no hydrogen of their own. A learned potential cooled each from a melt, at 10 K/ps from 1,900 to 700 K, in a swollen box that it then released, which left it less dense, with wider voids. r²SCAN relaxed the cells to zero pressure, though a cube keeps a shear stress of about 1 GPa, and aged them: it put a vacancy (neutral, and +2) or a proton at each O, or a hydride beside each metal atom, relaxed, undid that and relaxed again, and kept any form that was over 0.04 eV lower with no O–O or metal–metal bond. A wider search can still find lower ones. A sputtered or ALD film isn't made so, and its structure may differ.", "known_errors": "At 34 sites r²SCAN's search was repeated with twice the effort and another seed. Of their 60 forms, 49 kept their energy within 0.05 eV. Seven came out lower, by up to 0.4 eV (about 30% of r²SCAN's gap), and four higher, by up to 0.75. Forms in five compositions were relaxed again in cells eight times as large, in r²SCAN at the lower cutoff and with no new search. Some bare vacancies then gave their electrons to the band, and fell by 0.4 to 1.5 eV (30% of r²SCAN's gap or more), so the small cell can hold forms that a film wouldn't. They were all three neutral ones whose filled level lay within 0.3 eV of the conduction edge, three of 13 from there to 0.7, and seven of nine at +1 within 0.6, but none of 13 deeper forms. With electrons kept at the defect, 39 levels moved by 0.05 eV (root mean square; 4% of that gap), and 81 formation energies by 0.06, but 20 others, in which more than five atoms move over 0.5 Å, by 0.18 (15%). At the same structures, 16 r²SCAN levels differed in VASP by 0.04 eV, and 40 formation energies by 0.07 (root mean squares; 3 and 5% of the gap). From each method's conduction edge, 29 levels lay on average 0.57 eV higher in r²SCAN than in the RPA with G₀W₀'s edge, and 0.40 higher in HSE06 (19 and 14% of G₀W₀'s gap). DD-PBE0's and HISS's differed from the RPA's by 2 and 5% of it (root mean squares), though their gaps are 17% wider. Those tests were made before starts that rearrange the film were added at −1. With about twice the starts, that form's energy then stayed within 0.05 eV at 11 of 16 sites, fell at two, by up to 0.7 eV (about half of r²SCAN's gap), and rose at three, by up to 0.5. In cells eight times as large, 20 forms with two electrons trapped beside one H were relaxed again too. Five of the nine whose filled level lay over r²SCAN's conduction edge or within 0.3 eV of it gave them to the band, but none of 11 deeper ones. With their electrons kept, their levels moved by 0.05 eV (root mean square; 3% of r²SCAN's gap). ", "lab_check": "We found no measured thermodynamic level or formation energy of this defect in an amorphous film, so those and their trends with composition are unchecked. In crystalline ZnO, r²SCAN makes H on an O site a shallow donor, as is observed. Five of hydrogen's harmonic wavenumbers in crystalline ZnO and In₂O₃ were 5.3% from measured ones in r²SCAN (root mean square, with the stretches' anharmonicity taken out), which just misses our bar of 5%. This defect's two were 8% low and 5% high. HSE06's gap of amorphous InGaZnO₄ is 21% under measured ones, and DD-PBE0's and HISS's are 8 to 9% over.", "cell": {"atoms": "In24 Ga24 Zn24 O96", "side_Å": 13.71, "film's_density_g/cm³": 4.75}, "site": "cell 4, site 97 (In2Zn), an O that was chosen at random, apart from its cell's others", "that_O_in_the_perfect_film": {"its_metals_(and_how_many_O_each_has)": "Zn at 2.06 Å (4 O), In at 2.07 Å (4 O), In at 2.09 Å (5 O)", "Bader_charge_e": -1.24, "electron's_potential_energy_over_the_mean_at_O_eV": 0.13, "atoms_within_3.5_Å_xyz": "O 0.00 0.00 0.00; Zn 0.60 0.12 1.97; In 2.00 0.35 -0.41; In -1.49 -0.80 -1.23; O 1.99 1.35 1.41; O 0.78 -1.92 1.95; Zn -1.14 -2.02 1.71; O -2.75 -0.98 0.58; O 2.66 -1.64 -0.51; O -0.30 -2.25 -2.26; O -2.35 0.44 -2.53"}, "cell's_gap_eV": {"r²SCAN": 1.08, "HSE06": 2.24, "DD-PBE0": 3.78, "HISS": 3.04, "HSE06, relaxed": 2.31}, "calculated_static_permittivity_in_the_correction": 8.0, "charges": [{"charge": "+1", "starting_structures": "24", "hydrogen_is": "H on metal", "hydrogen": [{"nearest_O_Å": 3.001, "its_metals": "In at 1.72 Å (3 O)", "Bader_charge_e": -0.31}], "from_the_chosen_site_Å": 1.29, "film's_change": {"furthest_move": "Ga by 0.99 Å", "move_over_0.5_Å": "1 Ga, 1 In, 2 O and 2 Zn", "bonds_broken": "1 Ga–O and 1 Zn–O", "bonds_made": "1 Ga–O"}, "atoms_within_3.5_Å_xyz": "H 0.00 0.00 0.00; In 1.60 0.08 0.62; In -2.43 -1.48 -0.22; O -2.67 0.12 -1.36; O -0.92 -2.71 -1.10; O 2.29 -1.97 0.75; O 1.57 1.02 2.52; O -2.50 -1.18 1.82; O 3.27 1.05 0.03; O -0.33 -0.67 -3.37", "H's_wavenumbers_cm⁻¹": [1783, 480, 387], "formation_energy_eV": {"r²SCAN": 2.54, "HSE06": 2.48, "DD-PBE0": 3.11, "HISS": 2.9, "HSE06, relaxed": 2.51}, "of_which_the_images'_correction_in_r²SCAN_eV": 0.14, "a_lower_form_one_hop_away": {"hop": "from H on metal to a hydroxyl", "barrier_in_r²SCAN_eV": 1.41, "formation_energy_eV": {"r²SCAN": 2.16, "HSE06": 2.18, "DD-PBE0": 2.92, "HISS": 2.82, "HSE06, relaxed": 2.22}}, "to_add_for_a_free_energy_eV": {"note": "Those two gases can't be in equilibrium together. In H₂, water sets a far lower potential for O, which wasn't calculated."}}, {"charge": "0", "starting_structures": "10, of which 2 trapped their charge elsewhere in the film and 2 gave electrons to the conduction band", "hydrogen_is": "H on metal", "hydrogen": [{"nearest_O_Å": 2.599, "its_metals": "In at 1.84 Å (4 O), Zn at 1.85 Å (4 O)", "Bader_charge_e": -0.44}], "trapped_electrons": {"of_the_highest_filled_level": "In with 3 O has 46% (and gains 0.56 e)"}, "from_the_chosen_site_Å": 1.05, "film's_change": {"furthest_move": "Zn by 0.58 Å", "move_over_0.5_Å": "1 Zn"}, "trapped_electrons'_Kohn–Sham_level_eV": {"r²SCAN": -0.6, "HSE06": -1.17, "DD-PBE0": -2.49, "HISS": -1.69, "HSE06, relaxed": -1.16}, "formation_energy_eV": {"r²SCAN": 3.39, "HSE06": 3.19, "DD-PBE0": 3.18, "HISS": 3.32, "HSE06, relaxed": 3.18}}, {"charge": "−1", "starting_structures": "80, of which 19 gave electrons to the conduction band, 2 went to another place or bonding and 3 trapped their charge elsewhere in the film", "hydrogen_is": "H on metal", "hydrogen": [{"nearest_O_Å": 2.532, "its_metals": "Zn at 1.55 Å (3 O)", "Bader_charge_e": -0.39}], "trapped_electrons": {"in_a_bond_whose_level_is_mixed_with_r²SCAN's_highest_valence_state,_or_lies_under_it": "In with 3 O (and gains 0.67 e), In with 3 O (and gains 0.48 e)", "closest_of_those_metals": "In–In at 2.77 Å, against 3.76 in the perfect film"}, "from_the_chosen_site_Å": 1.74, "film's_change": {"furthest_move": "In by 1.71 Å", "move_over_0.5_Å": "1 In and 1 Zn", "bonds_broken": "2 In–O and 1 Zn–O", "bonds_made": "1 In–O"}, "atoms_within_3.5_Å_xyz": "H 0.00 0.00 0.00; Zn 1.32 -0.21 0.78; Zn -0.27 -2.42 0.25; O -1.85 -1.59 -0.68; Ga -2.42 -0.85 0.91; O -1.15 -1.70 2.06; O -2.59 0.98 0.97; O 1.65 -2.37 0.50; O 2.88 0.68 0.05; O 1.68 -0.58 2.62; In 2.87 -0.20 -1.83", "H's_wavenumbers_cm⁻¹": [1824, 561, 448], "trapped_electrons'_Kohn–Sham_level_eV": {"HSE06": -1.82, "DD-PBE0": -3.23, "HISS": -2.48, "HSE06, relaxed": -1.82}, "formation_energy_eV": {"r²SCAN": 3.23, "HSE06": 2.8, "DD-PBE0": 2.3, "HISS": 2.81, "HSE06, relaxed": 2.77}, "of_which_the_images'_correction_in_r²SCAN_eV": 0.13, "to_add_for_a_free_energy_eV": {"for its H, against 0.05 bar of H₂": {"100 °C": 0.28}, "note": "Those two gases can't be in equilibrium together. In H₂, water sets a far lower potential for O, which wasn't calculated."}}], "level_(+1/−1)_from_the_conduction_edge_eV": {"r²SCAN": 0.34, "HSE06": 0.16, "DD-PBE0": -0.4, "HISS": -0.04, "HSE06, relaxed": 0.13}, "that_level_with_the_lower_forms_one_hop_away_eV": {"r²SCAN": 0.53, "HSE06": 0.31, "DD-PBE0": -0.31, "HISS": 0.0, "HSE06, relaxed": 0.28}, "stable_charge_at_the_conduction_edge,_before_any_hop": {"r²SCAN": "+1", "HSE06": "+1", "DD-PBE0": "−1", "HISS": "−1", "HSE06, relaxed": "+1"}, "those_methods_agree_on_it": false, "formation_energy_of_this_site's_vacancy_with_no_H,_before_any_settling_elsewhere,_by_charge_eV": {"+2": {"r²SCAN": 3.17, "HSE06": 3.51, "DD-PBE0": 4.76, "HISS": 4.3, "HSE06, relaxed": 3.56}, "0": {"r²SCAN": 2.54, "HSE06": 2.26, "DD-PBE0": 2.36, "HISS": 2.56, "HSE06, relaxed": 2.26}}, "energy_of_filling_it_from_H₂,_for_each_H,_with_electrons_at_the_conduction_edge_eV": {"from charge 0 to +1": {"r²SCAN": 0.01, "HSE06": 0.23, "DD-PBE0": 0.74, "HISS": 0.34, "HSE06, relaxed": 0.25}, "from charge +2 to +1": {"r²SCAN": -0.63, "HSE06": -1.02, "DD-PBE0": -1.66, "HISS": -1.4, "HSE06, relaxed": -1.05}}, "note_on_the_runs": "A run of rough relaxations has up to four, with the time of all and the steps of the longest.", "run_times": ["rough r²SCAN relaxations of a search, in our DFT code, 14 runs (168 atoms): 97 to 482 s each on 8 vCPUs (AMD EPYC, Intel Xeon).", "relaxations with a learned potential, and not DFT, 3 runs (168 atoms): 7 to 11 s each on one shared H100.", "rough r²SCAN relaxations of a search, in our DFT code, 41 runs (168 atoms): 88 to 3,375 s each on 4 vCPUs (AMD EPYC, AMD EPYC 9755, Intel Xeon).", "r²SCAN relaxation and single point, in our DFT code, 3 runs (168 atoms): 285 to 662 s each on 8 vCPUs (AMD EPYC, Intel Xeon).", "single points in HSE06, DD-PBE0, HISS, with the search for lower states, in our DFT code, 4 runs (168 atoms): 44 to 143 s each on one H100.", "HSE06 relaxation and single point, in our DFT code, 4 runs (168 atoms): 25 to 62 s each on one H100.", "r²SCAN force constants by finite differences, in our DFT code, 3 runs (168 atoms): 306 to 459 s each on 8 vCPUs (AMD EPYC 9755, Intel Xeon).", "the molecule O₂ in each method, in our DFT code (2 atoms): 75 s on one H200.", "the molecule H₂ in each method, in our DFT code (2 atoms): 55 s on one H200.", "rough r²SCAN relaxations of a search, in our DFT code (168 atoms): 8 s on one H200.", "r²SCAN relaxation and single point, in our DFT code (168 atoms): 14 s on one H200.", "single points in r²SCAN, HSE06, DD-PBE0, HISS, with the search for lower states, in our DFT code (168 atoms): 135 s on one H200.", "single points in HSE06, with the search for lower states, in our DFT code (168 atoms): 42 s on one H200."]}